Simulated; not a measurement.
{"formula": "LiCl", "space_group": "Fm-3m", "property": "the electronic and static permittivities, Born charges and optical vibrations at Γ", "method": {"name": "the dielectric response, starting from the crystal as relaxed in r²SCAN", "program": "our DFT code", "run_in": "r²SCAN", "as_run": ["Our DFT code calculated the response to a field and the vibrations at Γ by perturbation theory in r²SCAN, for the relaxed crystal."], "by_quantity": ["birefringence: r²SCAN, of the electrons alone, at long wavelengths; in size", "refractive index: r²SCAN, of the electrons alone, at long wavelengths"], "in_general": "Perturbation theory gives the electronic permittivity and, except in most magnets, the Born charges. Where it can't take the ground state's functional, another stands in. Harmonic vibrations give the ions' part. Against measurements, r²SCAN's electronic permittivity was typically 5% off (HSE06's 2%), at worst 31% high or 66% low, and the top frequency 3%. Across 120 crystals, r²SCAN's static permittivity was typically 4% off below 20, and 21% above. Our DFT code gives the electrons' response and force constants. A repeat uses VASP. Our own scripts take slopes where runs give only forces or Berry phases, impose symmetry and sum rules, find the modes, and apply Gonze and Lee's formulas."}, "notes": ["Our DFT code calculated the response to a field and the vibrations at Γ by perturbation theory in r²SCAN, for the relaxed crystal."], "structure": {"cell": {"a": 5.113}, "sites": [["Li", "4a", 0, 0, 0], ["Cl", "4b", 0.5, 0.5, 0.5]], "relaxed_in": "r²SCAN", "starting_structure": "a measured one from the Crystallography Open Database"}, "values": {"electronic_permittivity": 2.83, "static_permittivity": 12.3, "refractive_index": 1.681, "birefringence": 0, "lowest_optical_vibration_at_Γ_in_cm⁻¹": 192, "highest_vibration_at_Γ_without_the_longitudinal_shift_in_cm⁻¹": 192, "highest_vibration_at_Γ_with_the_longitudinal_shift_in_cm⁻¹": 400}, "notes_on_the_results": {"notes": ["Electronic permittivity ε∞, with the ions held: 2.83. Well below the gap and above the vibrations, the mean gives a refractive index of 1.681.", "Born charges in e, as means over directions: Li +1.17, Cl −1.17.", "Static permittivity, with the ions free and the cell held: 12.3. The ions' part comes from the vibration at 192 cm⁻¹, whose kinetic energy is 84% Li and 16% Cl.", "Optical vibrations at Γ, without the longitudinal shift, in cm⁻¹: 192* (×3). Those marked * are infrared-active. With the field that a long polar wave brings, the highest frequency in any direction is 400 cm⁻¹."]}, "run_times": {"this_calculation": ["Our DFT code, r²SCAN DFPT Γ-point phonons, permittivity and Born charges with their ground state (2 atoms, 7×7×7 k-mesh): 9 s on 4 vCPUs (Intel Xeon)."]}}